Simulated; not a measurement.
{"material": "amorphous Ca₀.₇Si₀.₃O₁.₃ on GaN", "family": "amorphous insulators on GaN and silicon carbide", "design": {"channel": "GaN", "host": "Ca", "guest": "Si", "share": 0.3, "nitrogen": 0}, "what": "one cell of amorphous Ca₀.₇Si₀.₃O₁.₃", "formula": "Ca35O65Si15", "method": "Quenched from the melt with the learned potential PET-MAD, which also gave the vibrations, and relaxed with its cell in r²SCAN (our DFT code). The gap with vibrations is from one snapshot, so its difference from the gap at rest is noisy. A gap is at Γ. It passes over one filled level for every 20 anions, and up to as many empty ones that are spread over fewer than ten atoms. Our DFT code is version 0.2.0, and VASP is version 6.6.1, in our patched build r10. PET-MAD gives forces in two ways, as the gradient of its energy and by a quicker direct prediction, which needn't agree with it. This cell was quenched with the gradient, and the glasses in the method's own check against measurements with the direct forces. The optical permittivity is from r²SCAN in VASP.", "check_against_measurements": {"summary": "Barriers for holes were compared with 18 photoemission values from three groups, mostly of simple oxides on GaN. A change of insulator within one group's values was 0.63 eV off, against 1.03 eV for predicting no change, but among the metal oxides alone it was hardly better than predicting no change. Barriers for electrons failed the same check (1.6 eV off, no better than no change), and oxynitrides, the interface's own dipole and the other properties are unchecked.", "properties": {"barrier for holes": {"bar": "missed, with an error in a change of 0.63 eV, where 0.5 was allowed and predicting no change gives 1.03", "least_change_taken_as_resolved": "0.65 eV"}}, "failed": {"barrier for electrons": "an error in a change of 1.63 eV, against a bar of 0.50 and 1.60 for predicting no change"}}, "known_limit": "Against 12 measured cases on GaN and SiC, ten of this method's conduction edges were within about 0.8 eV, as often high as low. MgO's was about 3 eV too low, and that of an oxide of Al and Ti 1.5 eV too high. So a change in the barrier for electrons between insulators was no better than predicting none.", "caveats": ["By our own rule, a cell is partly crystallised if its cations' strongest Bragg peak is over half a perfect crystal's. Glassy ones have 0.15 to 0.4 of it, and some lie between.", "The hybrid's gaps of these glasses can miss those of real films by about 2 eV either way. Silica's is 9.9 eV against a measured 8.9 (Afanas'ev and Stesmans, 2000), and MgO's barriers on GaN are 2.3 eV for holes and 0.1 for electrons, against a measured 1.2 and 2.8 (Supardan and colleagues, 2019)."], "quench_ps": 13.8, "partly_crystallised": false, "density_g_cm3": 2.847, "optical_permittivity_zz": 2.852, "gap_ev": {"r2scan": 3.98, "hse06": 4.986, "dielectric_dependent_pbe0": 6.628, "dielectric_dependent_pbe0_with_vibrations": 6.618}, "cations": {"Ca": {"anions_around": 5.686, "median_bond_angstrom": 2.371}, "Si": {"anions_around": 4.0, "median_bond_angstrom": 1.634}}, "largest_force_left_ev_angstrom": 0.04, "structure_from_learned_potential": {"lattice_angstrom": [[11.919, 0.0, 0.0], [0.0, 11.919, 0.0], [0.0, 0.0, 11.919]], "sites_fractional": [["O", 0.2616, 0.6341, 0.6464], ["O", 0.64, 0.0666, 0.2699], ["O", 0.3675, 0.2916, 0.4088], ["O", 0.3718, 0.446, 0.6527], ["Ca", 0.8342, 0.8704, 0.5852], ["O", 0.76, 0.4006, 0.063], ["O", 0.3259, 0.2414, 0.9389], ["Ca", 0.0762, 0.9377, 0.4164], ["Ca", 0.5921, 0.9005, 0.3376], ["Ca", 0.0589, 0.926, 0.7988], ["O", 0.9356, 0.7852, 0.9739], ["Ca", 0.9154, 0.096, 0.6399], ["Ca", 0.5796, 0.0679, 0.5748], ["Si", 0.2262, 0.959, 0.6245], ["Ca", 0.5353, 0.723, 0.9591], ["O", 0.1598, 0.4583, 0.5675], ["Ca", 0.7695, 0.5735, 0.7504], ["Si", 0.9806, 0.6747, 0.9113], ["Ca", 0.2025, 0.2653, 0.5079], ["Ca", 0.6132, 0.4551, 0.9625], ["O", 0.3436, 0.7117, 0.028], ["O", 0.8404, 0.3494, 0.3953], ["O", 0.7533, 0.1188, 0.0101], ["O", 0.4916, 0.9731, 0.7089], ["Ca", 0.7769, 0.1537, 0.3979], ["Ca", 0.0727, 0.8669, 0.0895], ["O", 0.7522, 0.8396, 0.2272], ["O", 0.5934, 0.7099, 0.4226], ["O", 0.7244, 0.7092, 0.6047], ["O", 0.6991, 0.4993, 0.2993], ["O", 0.8954, 0.0011, 0.4565], ["Ca", 0.7752, 0.6041, 0.4537], ["O", 0.1026, 0.9063, 0.606], ["Si", 0.2826, 0.5158, 0.5739], ["Si", 0.0283, 0.6954, 0.3148], ["O", 0.2085, 0.0175, 0.0998], ["Ca", 0.1408, 0.1795, 0.9749], ["Ca", 0.2751, 0.3813, 0.8162], ["O", 0.9618, 0.2215, 0.03], ["O", 0.0914, 0.6259, 0.9877], ["O", 0.2455, 0.0019, 0.7485], ["O", 0.298, 0.0875, 0.2971], ["O", 0.4581, 0.07, 0.9553], ["O", 0.6724, 0.4394, 0.5095], ["Ca", 0.2282, 0.7062, 0.8554], ["Si", 0.672, 0.7923, 0.1314], ["O", 0.2669, 0.8845, 0.3734], ["Si", 0.19, 0.0982, 0.2082], ["O", 0.5418, 0.2814, 0.9202], ["O", 0.8702, 0.944, 0.7461], ["Si", 0.35, 0.5756, 0.0318], ["Si", 0.8756, 0.1269, 0.0736], ["Ca", 0.5981, 0.0275, 0.0859], ["Si", 0.1103, 0.558, 0.1066], ["O", 0.0178, 0.4626, 0.1231], ["Si", 0.0883, 0.2412, 0.7399], ["O", 0.3389, 0.5401, 0.8986], ["O", 0.1876, 0.2266, 0.1618], ["O", 0.4537, 0.0135, 0.4276], ["O", 0.2207, 0.237, 0.7004], ["Ca", 0.5525, 0.6138, 0.2465], ["Ca", 0.657, 0.2349, 0.7751], ["O", 0.6312, 0.289, 0.3472], ["Ca", 0.4493, 0.5994, 0.738], ["O", 0.9304, 0.0015, 0.0688], ["O", 0.0873, 0.3347, 0.8416], ["O", 0.9, 0.5379, 0.5841], ["O", 0.0451, 0.1231, 0.7951], ["O", 0.2467, 0.0485, 0.516], ["O", 0.3385, 0.5468, 0.4536], ["O", 0.9212, 0.6118, 0.3235], ["Si", 0.433, 0.8549, 0.697], ["O", 0.0391, 0.7059, 0.7913], ["Ca", 0.491, 0.3542, 0.5331], ["Ca", 0.271, 0.3743, 0.2714], ["Ca", 0.8289, 0.5457, 0.1541], ["Ca", 0.8203, 0.9263, 0.9252], ["O", 0.5095, 0.2176, 0.6591], ["O", 0.6006, 0.5972, 0.8402], ["Ca", 0.8802, 0.9677, 0.2601], ["Ca", 0.381, 0.1315, 0.764], ["O", 0.7496, 0.1721, 0.5952], ["Ca", 0.062, 0.6233, 0.6263], ["O", 0.488, 0.2111, 0.1205], ["Ca", 0.3275, 0.92, 0.9835], ["O", 0.85, 0.1609, 0.2065], ["O", 0.0937, 0.69, 0.4355], ["O", 0.2433, 0.5151, 0.1037], ["Ca", 0.0099, 0.4636, 0.4366], ["Si", 0.709, 0.3935, 0.3856], ["O", 0.6811, 0.6588, 0.1055], ["Ca", 0.0082, 0.2808, 0.2201], ["O", 0.3245, 0.8616, 0.6083], ["O", 0.0039, 0.8241, 0.2797], ["Si", 0.6167, 0.7669, 0.5438], ["O", 0.6538, 0.8965, 0.5231], ["O", 0.4061, 0.7908, 0.814], ["Si", 0.4496, 0.2057, 0.9882], ["O", 0.5414, 0.8091, 0.1761], ["Ca", 0.6832, 0.2612, 0.1512], ["O", 0.5062, 0.7576, 0.626], ["O", 0.01, 0.2639, 0.6287], ["O", 0.8898, 0.5759, 0.9022], ["Ca", 0.2845, 0.7273, 0.4682], ["Ca", 0.9041, 0.3826, 0.9312], ["Ca", 0.4783, 0.1752, 0.308], ["O", 0.0763, 0.0681, 0.2761], ["O", 0.7684, 0.3836, 0.7853], ["O", 0.4673, 0.5348, 0.0872], ["Si", 0.322, 0.0023, 0.4035], ["O", 0.6675, 0.8608, 0.0111], ["O", 0.1679, 0.862, 0.9316], ["O", 0.1153, 0.3428, 0.3572], ["O", 0.1084, 0.6505, 0.2089], ["Ca", 0.8336, 0.3555, 0.6085]]}, "structure_after_r2scan": {"lattice_angstrom": [[11.619, 0.095, -0.138], [0.095, 12.604, 0.161], [-0.138, 0.161, 11.409]], "sites_fractional": [["O", 0.2713, 0.6258, 0.6359], ["O", 0.6369, 0.0768, 0.2644], ["O", 0.3762, 0.2965, 0.41], ["O", 0.3904, 0.45, 0.6405], ["Ca", 0.8508, 0.862, 0.585], ["O", 0.7594, 0.4013, 0.0702], ["O", 0.3223, 0.2582, 0.9268], ["Ca", 0.0805, 0.9145, 0.417], ["Ca", 0.5903, 0.9165, 0.3435], ["Ca", 0.0512, 0.9436, 0.8201], ["O", 0.9384, 0.7971, 0.961], ["Ca", 0.9282, 0.09, 0.62], ["Ca", 0.6031, 0.0566, 0.6011], ["Si", 0.2241, 0.9655, 0.642], ["Ca", 0.5329, 0.7112, 0.9645], ["O", 0.1766, 0.462, 0.5456], ["Ca", 0.7723, 0.5681, 0.7542], ["Si", 0.9759, 0.6805, 0.9199], ["Ca", 0.2065, 0.2732, 0.4925], ["Ca", 0.6055, 0.4486, 0.9607], ["O", 0.3541, 0.6759, 0.0501], ["O", 0.8479, 0.3522, 0.3739], ["O", 0.7466, 0.1173, 0.9869], ["O", 0.4933, 0.9626, 0.7284], ["Ca", 0.779, 0.1568, 0.384], ["Ca", 0.0827, 0.8804, 0.0934], ["O", 0.742, 0.8576, 0.2246], ["O", 0.5894, 0.7171, 0.4229], ["O", 0.7306, 0.7053, 0.6106], ["O", 0.689, 0.5024, 0.2985], ["O", 0.8967, 0.9917, 0.447], ["Ca", 0.7693, 0.5955, 0.4577], ["O", 0.0934, 0.928, 0.6216], ["Si", 0.3004, 0.5196, 0.5535], ["Si", 0.0261, 0.6942, 0.3209], ["O", 0.2202, 0.0255, 0.0817], ["Ca", 0.1376, 0.1847, 0.9635], ["Ca", 0.2687, 0.3903, 0.7967], ["O", 0.9502, 0.228, 0.0077], ["O", 0.086, 0.6381, 0.0112], ["O", 0.2496, 0.0078, 0.7704], ["O", 0.2932, 0.0901, 0.3032], ["O", 0.4529, 0.0913, 0.963], ["O", 0.6794, 0.4263, 0.5075], ["Ca", 0.2298, 0.703, 0.8756], ["Si", 0.6494, 0.8066, 0.138], ["O", 0.2801, 0.8929, 0.3844], ["Si", 0.187, 0.0861, 0.2003], ["O", 0.5538, 0.2778, 0.9523], ["O", 0.8645, 0.955, 0.7384], ["Si", 0.3524, 0.549, 0.0405], ["Si", 0.875, 0.1284, 0.0511], ["Ca", 0.5949, 0.0203, 0.0819], ["Si", 0.1066, 0.554, 0.1225], ["O", 0.005, 0.4693, 0.1249], ["Si", 0.0879, 0.2453, 0.7233], ["O", 0.3423, 0.5287, 0.8983], ["O", 0.161, 0.2083, 0.1586], ["O", 0.4606, 0.0237, 0.4439], ["O", 0.2256, 0.2422, 0.6921], ["Ca", 0.5205, 0.5977, 0.2724], ["Ca", 0.6774, 0.2268, 0.809], ["O", 0.6362, 0.2919, 0.3343], ["Ca", 0.4498, 0.5998, 0.735], ["O", 0.939, 0.0126, 0.0373], ["O", 0.0783, 0.3392, 0.8205], ["O", 0.9044, 0.5228, 0.5846], ["O", 0.0472, 0.1334, 0.7843], ["O", 0.2511, 0.0495, 0.5302], ["O", 0.3604, 0.5667, 0.4362], ["O", 0.9145, 0.6189, 0.3289], ["Si", 0.4347, 0.8517, 0.7087], ["O", 0.0382, 0.6859, 0.7934], ["Ca", 0.5092, 0.3374, 0.5449], ["Ca", 0.2842, 0.3406, 0.2337], ["Ca", 0.8106, 0.5553, 0.1485], ["Ca", 0.8068, 0.9236, 0.9171], ["O", 0.5305, 0.2046, 0.6791], ["O", 0.6032, 0.5923, 0.8447], ["Ca", 0.8842, 0.9677, 0.2497], ["Ca", 0.381, 0.1387, 0.7634], ["O", 0.7601, 0.1726, 0.5837], ["Ca", 0.0674, 0.6079, 0.625], ["O", 0.4408, 0.2327, 0.1387], ["Ca", 0.3338, 0.9386, 0.9559], ["O", 0.8534, 0.1522, 0.191], ["O", 0.0876, 0.7131, 0.4502], ["O", 0.2344, 0.4973, 0.1044], ["Ca", 0.0133, 0.458, 0.4193], ["Si", 0.7118, 0.3923, 0.3741], ["O", 0.6462, 0.6775, 0.1358], ["Ca", 0.9886, 0.2947, 0.2073], ["O", 0.3144, 0.8635, 0.6268], ["O", 0.0051, 0.8115, 0.2634], ["Si", 0.6211, 0.7679, 0.548], ["O", 0.6604, 0.8903, 0.5327], ["O", 0.4061, 0.7847, 0.827], ["Si", 0.4382, 0.2174, 0.9986], ["O", 0.523, 0.8586, 0.1695], ["Ca", 0.6711, 0.2584, 0.1353], ["O", 0.5049, 0.7626, 0.6297], ["O", 0.0152, 0.2617, 0.6], ["O", 0.8777, 0.5907, 0.9264], ["Ca", 0.2985, 0.7353, 0.4735], ["Ca", 0.9078, 0.3964, 0.9363], ["Ca", 0.4812, 0.1757, 0.3197], ["O", 0.0817, 0.0242, 0.259], ["O", 0.7657, 0.3846, 0.7929], ["O", 0.464, 0.4947, 0.1056], ["Si", 0.326, 0.0079, 0.4151], ["O", 0.6569, 0.8529, 0.0011], ["O", 0.1763, 0.8541, 0.9349], ["O", 0.1199, 0.3445, 0.3346], ["O", 0.117, 0.6234, 0.2418], ["Ca", 0.8367, 0.3495, 0.6104]]}, "run_times": ["r²SCAN and HSE06 on the channel's crystal in our DFT code (4 atoms): 11 s on 16 vCPUs (Intel Xeon).", "melt and quench of the insulator on the channel with PET-MAD, 10 runs (292 atoms): 948 to 1,615 s each on 16 vCPUs (AMD EPYC, Intel Xeon).", "r²SCAN relaxation of the stack in our DFT code, 10 runs (382 atoms): 313 to 1,161 s each on 16 vCPUs (Intel Xeon).", "melt, quench and vibrations of the glass with PET-MAD, on its energy's gradient, 6 runs (115 atoms): 4,352 to 6,070 s each on 4 vCPUs (AMD EPYC).", "r²SCAN relaxation of the glass in our DFT code, 6 runs (115 atoms): 104 to 885 s each on 16 vCPUs (AMD EPYC, Intel Xeon).", "levels of the glass in our DFT code, once with HSE06 and twice with dielectric-dependent PBE0, 6 runs (115 atoms): 193 to 770 s each on 16 vCPUs (AMD EPYC, Intel Xeon)."]}